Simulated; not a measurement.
{"formula": "CoNiCu", "space_group": "P4/nmm", "property": "plasma frequency and Fermi velocity", "method": {"name": "r²SCAN", "program": "The DFT code and BoltzTraP2 26.3.1", "known_error": "In our tests on 28 metals, its plasma frequencies missed the measured ones by 13% in the median and were mostly too high, most of all in the magnets Fe and FeSn, at 1.7 and 2.6 times the measured."}, "notes": ["BoltzTraP2 interpolated the bands from 304 irreducible k-points. The sums over the Fermi surface are at 300 K, without spin–orbit coupling. The plasma frequency is Drude's, unscreened. All electrons are taken to have one mean free path λ, which isn't calculated. Correlations that make electrons heavier are left out.", "These are the figures of the magnetic order that is given, and can change much with that order.", "The remaining notes are on the crystal's structure and ground state.", "r²SCAN puts the magnetic metals Cr, Fe and Co too low in energy beside many of their compounds, so one that has been made can seem unstable, most of all where that element is among its competing phases.", "r²SCAN can give a metal moments that are too large, or that the real one lacks, and can choose the wrong order."], "caution": "The crystal's structure or ground state is in some doubt; see the notes after the results.", "structure": {"origin_choice": 2, "cell": {"a": 2.495, "c": 10.472}, "sites": [["Co", "2c", 0.25, 0.25, 0.0824], ["Ni", "2c", 0.25, 0.25, 0.7562], ["Cu", "2c", 0.25, 0.25, 0.4138]], "relaxed_in": "r²SCAN", "starting_structure": "a calculated one from the Alexandria database"}, "values": {"plasma_frequency_eV": 6.61, "rms_fermi_velocity_1e5_m_per_s": 5.35, "resistivity_times_mean_free_path_1e-16_ohm_m2": 7.53, "lowest_plasma_frequency_eV": 6.47, "highest_plasma_frequency_eV": 6.68, "resistivity_times_mean_free_path_along_best_axis_1e-16_ohm_m2": 6.84, "resistivity_times_mean_free_path_along_worst_axis_1e-16_ohm_m2": 9.43, "spin_polarisation_of_current_percent": 53}, "ground_state": {"method": "r²SCAN", "program": "dft", "energy_above_hull_meV_per_atom": 36, "magnetic_order": "ferromagnetic", "kind_of_order_is_decided_in_this_method": false}, "notes_on_the_results": {"notes": ["The plasma frequency is 6.68 eV in the ab plane and 6.47 along c, with a root mean square of 6.61.", "The resistivity times λ is 6.84 × 10⁻¹⁶ Ω m² in the ab plane and 9.43 along c, with a harmonic mean of 7.53.", "The mean plasma frequency is 5.79 eV for the majority spin and 3.20 eV for the minority spin, which add in squares. In these sums the two spins have 0.15 and 0.49 states per eV and atom, with root-mean-square velocities of 9.66 and 2.96 × 10⁵ m/s. With one relaxation time, the current's spin polarisation is 53%, in favour of the majority spin.", "The remaining notes are on the crystal's structure and ground state.", "The magnetic order is undecided, since the lowest states are too close to rank with confidence."]}, "run_times": {"this_property": ["r²SCAN single point with band energies (6 atoms, 1,568 k-points, bands at 112 k-points, spin-polarised): 30 s on 4 vCPUs (AMD EPYC).", "r²SCAN single point with band energies, 2 runs (6 atoms, 1,568 k-points, spin-polarised): 16 s (bands at 304 k-points) and 17 s (bands at 320 k-points) on 16 vCPUs (AMD EPYC).", "BoltzTraP2, band interpolation and Boltzmann transport, 2 runs (6 atoms, 16 bands): 28 s (112 irreducible k-points) and 51 s (304 irreducible k-points) on 4 vCPUs (AMD EPYC).", "Together these used 16 vCPU-minutes."]}}